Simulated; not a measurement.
{"formula": "Zr3Al", "space_group": "I4/mmm", "property": "plasma frequency and Fermi velocity", "method": {"name": "r²SCAN", "program": "The DFT code and BoltzTraP2 26.3.1", "known_error": "In our tests on 28 metals, its plasma frequencies missed the measured ones by 13% in the median and were mostly too high, most of all in the magnets Fe and FeSn, at 1.7 and 2.6 times the measured."}, "notes": ["BoltzTraP2 interpolated the bands from 528 irreducible k-points. The sums over the Fermi surface are at 300 K, without spin–orbit coupling. The plasma frequency is Drude's, unscreened. All electrons are taken to have one mean free path λ, which isn't calculated. Correlations that make electrons heavier are left out."], "values": {"plasma_frequency_eV": 3.86, "rms_fermi_velocity_1e5_m_per_s": 3.54, "resistivity_times_mean_free_path_1e-16_ohm_m2": 12.8, "lowest_plasma_frequency_eV": 2.79, "highest_plasma_frequency_eV": 4.29, "resistivity_times_mean_free_path_along_best_axis_1e-16_ohm_m2": 10.3, "resistivity_times_mean_free_path_along_worst_axis_1e-16_ohm_m2": 24.3}, "structure": {"cell": {"a": 4.295, "c": 9.185}, "sites": [["Zr", "2a", 0, 0, 0], ["Zr", "4d", 0, 0.5, 0.25], ["Al", "2b", 0, 0, 0.5]], "relaxed_in": "r²SCAN", "starting_structure": "a calculated one from the Open Quantum Materials Database"}, "ground_state": {"method": "r²SCAN", "program": "dft", "energy_above_hull_meV_per_atom": 34, "magnetic_order": "none"}, "notes_on_the_results": {"notes": ["The plasma frequency is 4.29 eV in the ab plane and 2.79 along c, with a root mean square of 3.86. On their own k-mesh, these sums have 0.96 states per eV and atom at the Fermi level.", "The resistivity times λ is 10.3 × 10⁻¹⁶ Ω m² in the ab plane and 24.3 along c, with a harmonic mean of 12.8.", "The remaining notes are on the crystal's structure and ground state.", "The crystal lies 34 meV per atom above another structure of this formula, one from the Materials Project in space group Pm-3m."]}, "run_times": {"this_property": ["r²SCAN single point with band energies, 5 runs (4 atoms, 600 k-points): from 10 s (bands at 89 k-points) to 23 s (bands at 320 k-points) on 4 vCPUs (Intel Xeon), summing to 83 s.", "BoltzTraP2, band interpolation and Boltzmann transport, 3 runs (4 atoms, 5 bands): from 4 s (89 irreducible k-points) to 14 s (264 irreducible k-points) on 4 vCPUs (AMD EPYC), summing to 23 s.", "Together these used 7.1 vCPU-minutes."]}}